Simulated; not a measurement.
{"formula": "MgCrAu14", "space_group": "P4/mmm", "property": "magnetic ground state among collinear orders", "method": {"name": "r²SCAN", "program": "dft", "known_error": "On metals of V to Ni other than oxides and halides in our tests, it told rightly whether a magnet has a net moment or is an antiferromagnet in 82 of 96, made strong magnets' net moments 14% too large on average, and gave moments to 13 of 22 that have no magnetic order. Its competing phases and elements may have used any of our builds. Put on one zero, their energies agreed within 0.13 meV per atom in nine of ten, but about one magnetic run in fifty ended in another state."}, "notes": ["The moments are spins alone, and a site's is that within a sphere whose radius is about 0.4 of its atom's shortest bond.", "The values with spin–orbit coupling rest on a further run, with no atom moved and the spins started along c. All the others leave it out.", "Moments that are too large can reverse the polarisation's sign, as they do in iron.", "r²SCAN puts the magnetic metals Cr, Fe and Co too low in energy beside many of their compounds, so one that has been made can seem unstable, most of all where that element is among its competing phases.", "In our tests r²SCAN made most magnetic metals' net moments too large, a few by over half. A weak moment can be several times too large, and even a large one may not be real."], "caution": "Some of these results are doubtful; see the notes after them.", "structure": {"cell": {"a": 5.787, "c": 8.288}, "sites": [["Mg", "1a", 0, 0, 0], ["Cr", "1c", 0.5, 0.5, 0], ["Au", "1b", 0, 0, 0.5], ["Au", "1d", 0.5, 0.5, 0.5], ["Au", "2e", 0, 0.5, 0.5], ["Au", "2f", 0, 0.5, 0], ["Au", "8r", 0.2501, 0.2501, 0.2446]], "relaxed_in": "r²SCAN", "starting_structure": "a calculated one from the Alexandria database"}, "values": {"magnetic_order": "ferromagnetic", "kind_of_order_is_decided_in_this_method": true, "net_moment_μB_per_formula_unit": 4.3, "magnetisation_T": 0.18, "site_moments_μB": {"Cr": 3.84}, "spin_polarisation_at_fermi_level_percent": -1, "with_spin_orbit": {"sizes_of_spin_moments_μB": {"Cr": 3.83}, "net_spin_moment_μB_per_formula_unit": 4.41}, "without_it_on_the_same_k_points": {"sizes_of_spin_moments_μB": {"Cr": 3.85}, "net_spin_moment_μB_per_formula_unit": 4.49}, "list_of_orders": [{"order": "spins opposed in half of the Cr–Cr pairs at 5.80 Å and all at 8.24 Å", "energy_meV_per_magnetic_atom": -23}, {"order": "parallel spins", "energy_meV_per_magnetic_atom": 0}, {"order": "spins opposed in none of the Cr–Cr pairs at 5.80 Å and all at 8.24 Å", "energy_meV_per_magnetic_atom": 8.1}, {"order": "spins opposed in all of the Cr–Cr pairs at 5.80 Å and none at 8.24 Å", "energy_meV_per_magnetic_atom": 20}]}, "ground_state": {"method": "r²SCAN", "program": "dft", "energy_above_hull_meV_per_atom": 11}, "notes_on_the_results": {"notes": ["By their coarse meshes of k-points, the list's energies can be several meV off.", "The polarisation is averaged over about 0.1 eV, and is negative since it favours the minority spin.", "This is the lowest state found from six collinear starts. The list's distances and energies, per Cr, are from rougher runs with fewer k-points, on the structure relaxed from parallel spins. With the two compared states relaxed and with the full k-points, the best other state lies 7.8 meV per Cr higher. The list leaves out further states, from +24 up.", "The list's differences are far larger than the final runs', so its states probably have other fillings of the orbitals, and those differences aren't couplings of the spins."]}}